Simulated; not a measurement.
{"material": "amorphous SiO₂/largely crystalline HfO₂ with an oxide layer of 75% Dy and 25% Tl", "family": "dipole layers between amorphous silica and largely crystalline hafnia", "design": {"dopant": "Tl", "codopant": "Dy", "share": 75}, "added_cations_1e14_per_cm2": {"Dy": 5.44, "Tl": 1.81}, "method": "Learned potentials made this structure. NEP89 quenched the two films, and PET-MAD relaxed them, and then, with every mass set to 25 u, melted the middle of the stack at 5000 K, held it at 3200 K for 4.5 ps, cooled it to 1400 K in 9 ps and then to 100 K, and relaxed it. r²SCAN in our DFT code at 500 eV (PAW, Γ point, dipole correction) then relaxed it for up to 12 steps, towards 0.12 eV/Å. Atoms tagged 0 stayed where the potentials put them, and those tagged 2 moved as one body. The undoped stacks' and crystalline oxides' values were calculated beforehand in our DFT code, with the same PAW files. A threshold shift is the vacuum step of a blank, which is the same stack with a layer of HfO₂, less this stack's. The learned potential is poor for open 4f shells, so it melted Y in place of Dy, and only the DFT relaxation tells the two apart. There Dy is trivalent, with its 4f electrons held in the core, so their levels are left out of the gap.", "check_against_measurements": "This method missed its check: for six elements, differences between mean shifts were 0.32 V off, where 0.25 was allowed and predicting no change gives 0.44. That supports a large change's direction, and not its size. The other quantities are unchecked. Measured with Dy alone, in other stacks: about −0.25 V from a 1 nm cap, of which an unknown share reached the interface (Van Elshocht et al., Journal of Vacuum Science and Technology B 27, 209, 2009). No measured shift was compared for Tl.", "limits": "There is no silicon channel, gate metal or fixed charge, and the layer was put at the interface by hand. The potentials have no explicit long-range electrostatics. PET-MAD's energies favour large dipoles more than r²SCAN's do, so it probably exaggerates differences between layers. The slab's free faces can set its gap. The melt's height is fixed by an assumed volume for each oxide, which the added thickness mostly repeats.", "note": "This is one small glass. Its step scatters from glass to glass by 0.6 to 1.2 V, depending on the layer, so only the mean of many is a prediction. A state's shares are as our DFT code divides it among the atoms, and another division would give other shares.", "caution": "Some of these results are doubtful; see the notes after them.", "zero_of_the_shifts": "The blank only adds HfO₂ to HfO₂, which should shift nothing, yet its vacuum step lies 0.26 ± 0.05 V from that of the stack with no layer, for an unknown cause. So the zero of these shifts is unsure by about that much, and those from the blank were mostly more negative than the measured ones.", "threshold_shift_of_all_cells_V": {"mean": -0.504, "standard_error": 0.078, "cells": 124, "mean_from_the_stack_with_no_layer": -0.222}, "r2SCAN": {"vacuum_step_hafnia_less_silica_eV": -3.533, "slab_gap_eV": 2.365, "highest_filled_state_shares": {"Si": 0.04, "O": 0.7, "Hf": 0.0, "Tl": 0.26, "Dy": 0.0}, "lowest_empty_state_shares": {"Si": 0.0, "O": 0.39, "Hf": 0.61, "Tl": 0.0, "Dy": 0.0}, "threshold_shift_V": 2.053, "largest_force_left_eV_per_angstrom": 0.11, "dopants": {"Dy": {"effective_coordination_number": 4.94, "oxygen_bond_angstrom": 2.217, "share_of_its_oxygens_on_Si": 0.6, "share_of_its_oxygens_on_Hf": 0.44}, "Tl": {"effective_coordination_number": 1.96, "oxygen_bond_angstrom": 2.414, "share_of_its_oxygens_on_Si": 1.0, "share_of_its_oxygens_on_Hf": 0.2}}, "Si_O_Si_bridges": 40, "oxygens_on_one_Si": 16, "O_O_bonds": 0}, "structure_from_the_learned_potentials": {"cell_angstrom": [10.5, 10.5, 29.0], "elements": "Si O Si O O O O O O Si O O Si O O O Si O O O Si O O O Si O O O O O Si O Si Si Si Si Si Si O O O O O Si Si O O O Si O O Si O Si Si O O Si O Si O O O O Si O O O O O Si O O Hf O O O O O O O O Hf Hf O Hf O O Hf O O O O O O O O O Hf Hf Hf Hf Hf Hf Hf O Hf O O O O O Hf Hf Hf Hf O O O Hf O O O Hf O O O Hf O O O O O Hf Hf O O O O Hf O Hf O O O O Tl O Dy O O Dy O Dy O O Tl O O Dy Dy Dy", "tags": "001010011000010001111111000001010000111000110110110101100110010001101110211221221112112121212112221212111221111211212211222211222212122112121221111111111111111111", "positions_angstrom": [[4.132, 8.754, 5.784], [2.688, 8.373, 5.083], [8.062, 0.156, 13.765], [7.721, 10.191, 6.146], [8.486, 9.802, 12.432], [3.812, 10.216, 6.392], [1.936, 1.716, 5.903], [4.35, 2.477, 10.128], [4.314, 10.345, 10.2], [5.612, 3.394, 6.496], [0.353, 2.418, 7.993], [10.269, 0.332, 6.499], [8.254, 7.881, 8.32], [9.486, 3.033, 10.134], [8.756, 3.938, 7.755], [3.432, 5.638, 8.203], [9.342, 2.672, 8.586], [2.136, 1.12, 10.71], [7.351, 7.363, 13.079], [6.947, 2.764, 10.43], [3.953, 8.882, 10.733], [5.431, 4.907, 10.346], [8.165, 4.816, 11.719], [1.572, 6.348, 9.954], [0.407, 1.832, 6.454], [3.043, 1.366, 8.172], [9.001, 9.326, 8.303], [4.945, 4.82, 6.073], [0.233, 7.231, 5.404], [0.794, 2.437, 13.67], [9.237, 6.753, 5.842], [3.523, 8.006, 9.504], [8.638, 3.799, 6.128], [2.546, 6.866, 8.828], [3.883, 5.871, 6.648], [1.753, 7.31, 5.93], [4.276, 8.077, 13.071], [5.252, 1.241, 14.531], [5.07, 7.949, 11.618], [9.83, 2.774, 5.627], [2.514, 5.866, 5.752], [5.71, 3.415, 8.1], [5.138, 8.892, 14.13], [9.681, 2.588, 13.789], [7.04, 8.724, 5.926], [3.982, 1.407, 13.616], [9.087, 1.201, 14.534], [8.46, 1.379, 8.108], [5.603, 3.448, 9.739], [6.593, 0.759, 13.743], [4.424, 7.41, 6.672], [8.573, 8.352, 13.294], [5.634, 8.903, 5.122], [4.943, 3.517, 16.356], [8.268, 3.334, 11.192], [9.16, 6.843, 7.465], [8.917, 5.226, 5.415], [3.416, 1.205, 9.762], [7.94, 7.394, 9.773], [3.354, 1.25, 6.604], [6.888, 8.104, 7.448], [8.753, 2.43, 12.48], [7.098, 3.296, 5.831], [4.581, 2.198, 6.092], [8.854, 0.055, 7.258], [5.724, 2.64, 15.266], [3.748, 8.239, 16.255], [1.863, 7.658, 7.549], [9.937, 7.531, 13.371], [3.462, 3.969, 15.87], [5.061, 9.124, 15.756], [8.114, 7.74, 5.18], [9.19, 1.564, 23.863], [6.713, 1.553, 18.612], [8.011, 5.093, 20.172], [6.381, 1.562, 23.913], [9.191, 5.066, 23.861], [2.849, 5.099, 20.303], [1.451, 3.313, 22.102], [3.946, 8.563, 23.864], [6.379, 8.593, 16.484], [0.044, 4.98, 20.259], [3.602, 6.12, 16.006], [10.485, 10.311, 23.49], [0.998, 1.581, 16.6], [4.043, 3.248, 19.778], [3.941, 1.569, 23.859], [8.156, 0.021, 18.146], [7.818, 1.564, 22.39], [5.603, 6.926, 18.317], [3.982, 6.812, 21.904], [3.047, 6.364, 18.033], [9.197, 8.565, 23.864], [5.594, 5.021, 16.543], [2.484, 3.32, 18.431], [3.938, 5.066, 23.865], [6.38, 5.062, 23.915], [3.976, 3.32, 21.904], [6.758, 5.223, 18.378], [5.235, 6.813, 23.49], [6.798, 8.596, 18.449], [2.57, 5.064, 22.388], [9.344, 3.433, 19.625], [9.346, 6.714, 19.817], [4.253, 6.827, 19.812], [6.701, 3.314, 22.101], [10.488, 6.813, 23.486], [3.002, 10.442, 18.232], [9.573, 3.813, 14.816], [8.05, 1.611, 20.208], [0.385, 10.073, 18.488], [9.227, 3.312, 21.907], [1.427, 5.156, 18.802], [1.62, 1.379, 18.483], [7.818, 5.064, 22.39], [4.246, 10.271, 19.824], [9.23, 10.312, 21.906], [1.131, 5.064, 23.912], [8.414, 8.614, 20.099], [9.381, 0.002, 19.732], [1.131, 1.562, 23.917], [6.387, 8.565, 23.916], [6.704, 10.312, 22.098], [5.23, 3.314, 23.488], [8.098, 6.782, 18.218], [5.318, 4.882, 19.739], [6.706, 6.815, 22.104], [5.238, 10.312, 23.488], [1.454, 10.314, 22.102], [3.981, 10.31, 21.907], [0.032, 1.775, 19.726], [9.231, 6.815, 21.904], [2.83, 1.51, 20.277], [2.573, 8.564, 22.39], [2.567, 1.564, 22.391], [5.485, 8.557, 20.103], [5.109, 2.814, 17.832], [1.457, 6.815, 22.096], [0.524, 7.024, 18.84], [10.481, 3.312, 23.49], [1.724, 5.852, 15.676], [7.822, 8.564, 22.391], [1.137, 8.562, 23.913], [2.926, 8.469, 20.119], [7.75, 3.355, 18.229], [0.665, 8.393, 16.228], [1.843, 4.318, 10.911], [4.946, 0.246, 15.806], [1.939, 8.486, 17.919], [5.675, 10.329, 18.374], [10.499, 4.036, 17.892], [2.104, 0.828, 12.834], [3.081, 8.974, 12.236], [1.073, 3.62, 15.779], [3.572, 6.858, 13.885], [8.41, 9.322, 14.734], [8.134, 5.826, 15.031], [1.072, 9.968, 14.166], [5.355, 1.653, 20.082], [1.3, 7.829, 14.266], [6.812, 6.362, 11.143], [10.307, 10.294, 15.93]]}, "structure_after_r2SCAN": {"cell_angstrom": [10.5, 10.5, 29.0], "elements": "Si O Si O O O O O O Si O O Si O O O Si O O O Si O O O Si O O O O O Si O Si Si Si Si Si Si O O O O O Si Si O O O Si O O Si O Si Si O O Si O Si O O O O Si O O O O O Si O O Hf O O O O O O O O Hf Hf O Hf O O Hf O O O O O O O O O Hf Hf Hf Hf Hf Hf Hf O Hf O O O O O Hf Hf Hf Hf O O O Hf O O O Hf O O O Hf O O O O O Hf Hf O O O O Hf O Hf O O O O Tl O Dy O O Dy O Dy O O Tl O O Dy Dy Dy", "tags": "001010011000010001111111000001010000111000110110110101100110010001101110211221221112112121212112221212111221111211212211222211222212122112121221111111111111111111", "positions_angstrom": [[4.132, 8.754, 5.784], [2.688, 8.373, 5.083], [7.915, 0.227, 13.701], [7.721, 10.191, 6.146], [8.328, 9.873, 12.37], [3.812, 10.216, 6.392], [1.936, 1.716, 5.903], [4.27, 2.533, 10.139], [4.299, 10.394, 10.204], [5.612, 3.394, 6.496], [0.353, 2.418, 7.993], [10.269, 0.332, 6.499], [8.254, 7.881, 8.32], [9.434, 3.051, 10.138], [8.756, 3.938, 7.755], [3.432, 5.638, 8.203], [9.342, 2.672, 8.586], [2.074, 1.104, 10.652], [7.225, 7.417, 13.039], [6.864, 2.786, 10.418], [3.894, 8.93, 10.692], [5.369, 4.94, 10.32], [8.095, 4.833, 11.714], [1.589, 6.358, 9.975], [0.407, 1.832, 6.454], [3.043, 1.366, 8.172], [9.001, 9.326, 8.303], [4.945, 4.82, 6.073], [0.233, 7.231, 5.404], [0.634, 2.504, 13.641], [9.237, 6.753, 5.842], [3.49, 8.052, 9.466], [8.638, 3.799, 6.128], [2.546, 6.866, 8.828], [3.883, 5.871, 6.648], [1.753, 7.31, 5.93], [4.182, 8.11, 13.006], [5.095, 1.318, 14.445], [4.995, 7.981, 11.578], [9.83, 2.774, 5.627], [2.514, 5.866, 5.752], [5.71, 3.415, 8.1], [5.017, 8.96, 14.057], [9.515, 2.637, 13.75], [7.04, 8.724, 5.926], [3.829, 1.492, 13.53], [8.917, 1.267, 14.51], [8.46, 1.379, 8.108], [5.534, 3.479, 9.718], [6.438, 0.809, 13.69], [4.424, 7.41, 6.672], [8.437, 8.428, 13.228], [5.634, 8.903, 5.122], [4.789, 3.606, 16.252], [8.183, 3.358, 11.152], [9.16, 6.843, 7.465], [8.917, 5.226, 5.415], [3.386, 1.233, 9.75], [7.942, 7.402, 9.784], [3.354, 1.25, 6.604], [6.888, 8.104, 7.448], [8.611, 2.423, 12.44], [7.098, 3.296, 5.831], [4.581, 2.198, 6.092], [8.854, 0.055, 7.258], [5.576, 2.714, 15.181], [3.595, 8.333, 16.169], [1.863, 7.658, 7.549], [9.807, 7.617, 13.307], [3.307, 4.042, 15.769], [4.905, 9.211, 15.668], [8.114, 7.74, 5.18], [9.086, 1.68, 23.748], [6.582, 1.668, 18.5], [7.886, 5.214, 20.057], [6.276, 1.678, 23.799], [9.086, 5.182, 23.746], [2.718, 5.21, 20.192], [1.346, 3.429, 21.987], [3.842, 8.678, 23.75], [6.233, 8.709, 16.4], [-0.084, 5.088, 20.143], [3.459, 6.194, 15.888], [10.381, 10.427, 23.375], [0.847, 1.673, 16.519], [3.913, 3.359, 19.655], [3.837, 1.685, 23.744], [8.053, 0.155, 18.014], [7.714, 1.679, 22.276], [5.478, 7.032, 18.208], [3.878, 6.928, 21.79], [2.919, 6.476, 17.945], [9.092, 8.68, 23.749], [5.438, 5.109, 16.444], [2.341, 3.425, 18.333], [3.834, 5.182, 23.75], [6.276, 5.178, 23.8], [3.871, 3.436, 21.79], [6.628, 5.342, 18.252], [5.131, 6.929, 23.375], [6.669, 8.7, 18.34], [2.465, 5.18, 22.274], [9.216, 3.548, 19.491], [9.222, 6.831, 19.695], [4.12, 6.929, 19.69], [6.597, 3.429, 21.986], [10.383, 6.929, 23.371], [2.883, 10.549, 18.129], [9.399, 3.869, 14.766], [7.921, 1.722, 20.097], [0.275, 10.164, 18.411], [9.123, 3.428, 21.792], [1.292, 5.268, 18.684], [1.489, 1.477, 18.379], [7.713, 5.179, 22.275], [4.122, 10.384, 19.707], [9.126, 10.428, 21.791], [1.027, 5.18, 23.797], [8.286, 8.731, 19.997], [9.254, 0.119, 19.605], [1.026, 1.678, 23.803], [6.283, 8.68, 23.801], [6.6, 10.428, 21.983], [5.126, 3.429, 23.373], [7.978, 6.894, 18.104], [5.186, 4.99, 19.617], [6.602, 6.93, 21.989], [5.134, 10.427, 23.374], [1.35, 10.43, 21.987], [3.876, 10.426, 21.792], [-0.107, 1.89, 19.602], [9.126, 6.93, 21.789], [2.707, 1.621, 20.172], [2.469, 8.68, 22.275], [2.462, 1.68, 22.276], [5.353, 8.662, 19.986], [4.948, 2.906, 17.73], [1.352, 6.931, 21.981], [0.403, 7.141, 18.743], [10.377, 3.428, 23.376], [1.579, 5.935, 15.616], [7.718, 8.679, 22.276], [1.033, 8.678, 23.798], [2.8, 8.584, 20.025], [7.605, 3.472, 18.118], [0.523, 8.471, 16.138], [1.746, 4.316, 10.869], [4.758, 0.327, 15.716], [1.824, 8.586, 17.803], [5.564, 10.442, 18.285], [10.354, 4.139, 17.791], [1.944, 0.931, 12.757], [2.991, 9.006, 12.19], [0.916, 3.705, 15.666], [3.495, 6.892, 13.838], [8.273, 9.391, 14.668], [8.013, 5.897, 14.917], [0.903, 10.059, 14.085], [5.233, 1.774, 19.976], [1.171, 7.938, 14.172], [6.75, 6.382, 11.094], [10.159, 10.376, 15.857]]}, "notes_on_the_results": {"known_limit": "Where our DFT code holds a lanthanide's 4f shell in the core, it uses pslibrary's PAW files with an added f projector. That projector was set by agreement with VASP, so a repeat in VASP isn't wholly independent. "}, "run_times": ["melt and quench of 2 cells with the learned potential PET-MAD, 64 runs (162 atoms): 2,609 to 7,715 s each on 4 vCPUs (AMD EPYC, Intel Xeon).", "r²SCAN relaxation in our DFT code, 124 runs (162 atoms): 99 to 851 s each on 16 vCPUs (AMD EPYC, Intel Xeon).", "HSE06 single point in our DFT code, 4 runs (162 atoms): 441 to 795 s each on 16 vCPUs (AMD EPYC, Intel Xeon)."]}